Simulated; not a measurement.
{"fragment": "Mo(PhEt)", "formula": "MoC8H10", "abbreviations": {"PhEt": "ethylbenzene, C8H10"}, "face": "Mo(110)", "about": "Part of a network of reactions for the thermal atomic layer deposition of Mo on itself. The slab was cut from the crystal at rev-vdW-DF2's lattice (a = 3.149 Å), and is 6.7 Å thick, with its lowest 50% of atoms held. In rev-vdW-DF2's tests of this slab with Cl, CO and an adatom, a finer k-mesh than the energies' moved an energy of adsorption by up to 0.03 eV (1.5%), a wider cell (where the site was the same) by 0.02 eV (0.8%), and more held layers by 0.02 eV (0.9%), where the percentages are of those energies' mean size. ", "method": "Plane-wave PAW DFT. rev-vdW-DF2 made the structures and vibrations, from starts that learned potentials proposed, and r²SCAN+rVV10, optB88-vdW and RPBE are single points on those structures. optB88-vdW is close kin to rev-vdW-DF2, so their agreement shows little, and RPBE has no dispersion, so it binds large fragments too weakly. A star marks what is adsorbed. Each fragment is alone in its cell on a clean face, where a film that grows is crowded and rough. Energies are electronic, with no zero-point energy unless they say so. The slab is Mo64, with its lowest 32 atoms held, in a cell of 1.12 nm² by 25 Å, with a dipole correction. Its k-mesh is 2×2 shifted for structures and 3×3 for energies, which are extrapolated from a Gaussian smearing of 0.2 eV. Each energy had a search for lower electronic states. rev-vdW-DF2's also tested for a magnet, and the other methods have spin only where it found one. Free molecules and solids were relaxed in rev-vdW-DF2 too, in cells and meshes of their own, and each method has one cutoff for them and the slab. Atoms count as bonded within 1.22 times the sum of their covalent radii plus 0.1 Å, and hollows of different stacking aren't told apart. Wavenumbers are with the slab held still, so by the reduced mass the stretch of a bond to one of its atoms is too low, by up to about half where that atom is much the lighter.", "search": "The learned potential PET-MAD relaxed 64 starts, which were made by docking it at random sites. It then tried 32 changes to the lowest. Another learned potential relaxed 96 more starts. DFT relaxed 3 of the proposed structures. Its state came from none of those searches' starts, but from a second search or a saddle's descent.", "known_errors": ["Against 9 binding energies of H, O and small molecules on Ru, Rh and Ir, derived from measurements, the mean absolute error was 0.33 eV (29% of the mean size) in rev-vdW-DF2, 0.49 (43%) in r²SCAN+rVV10, 0.33 (29%) in optB88-vdW and 0.29 (25%) in RPBE. In rev-vdW-DF2, all of them were too strong. RPBE's error is mostly that of NH₃ and two alkanes, which it binds too weakly or not at all. In rev-vdW-DF2, 7 differences between them of over 0.2 eV (0.61 on average) were 25% off, and 100% had the right sign. So rev-vdW-DF2 missed our pass mark (0.2 eV and 25%, with differences under 50% off and 85% right in sign). Trends between faces are barely tested. No measured case had a halogen, a precursor or a large ligand, or was on Mo or a compound.", "In all 26 whole reactions that were checked against tabulated enthalpies (of metal halides, carbonyls and RuO₄), all four methods put the way from the gaseous precursor to the film too far uphill, by a mean 1.6 to 1.9 eV a molecule (47% to 57% of the mean size). Their spread doesn't show this error, and how it's shared among the steps is unknown.", "A random 75 early fragments were searched again, about three times as hard and from another seed. In rev-vdW-DF2 that found a state over 0.1 eV lower (3% of a mean formation energy) in 6 of them, by at most 0.8 eV. The larger ones among them had had about 50 to 65 starts on PET-MAD, where later ones have 112."], "formation_energy_eV": {"reaction": "Mo(solid) + 8 CH4(g) → Mo(PhEt)* + 11 H2(g)", "rev-vdW-DF2": 5.95, "r²SCAN+rVV10": 6.78, "optB88-vdW": 6.01, "RPBE": 8.78, "range": "2.83 eV, 41% of their mean size (0.83 eV without RPBE)", "signs": "agree"}, "in_rev-vdW-DF2": {"bonded": "Mo to 4 Mo; C to 1 Mo (×3); C to 3 Mo; C to 2 Mo (×2)", "bonds_to_the_slab_Å": {"Mo1–Mo(s)": [2.39, 2.39, 2.75, 2.94], "C9–Mo(s)": [2.19], "C10–Mo(s)": [2.45, 2.58, 2.65], "C12–Mo(s)": [2.22], "C14–Mo(s)": [2.5, 2.61], "C16–Mo(s)": [2.19], "C18–Mo(s)": [2.46, 2.59]}, "own_bonds_Å": {"C2–C6": 1.53, "C6–C9": 1.51, "C9–C10": 1.47, "C10–C12": 1.46, "C12–C14": 1.44, "Mo1–C16": 2.46, "C14–C16": 1.47, "Mo1–H17": 2.12, "C9–C18": 1.45, "C16–C18": 1.48}, "bader_charge_e": -1.12, "bader_charges_e": {"Mo1": 0.04, "C2": 0.03, "C6": 0.06, "C9": -0.15, "C10": -0.27, "C12": -0.18, "C14": -0.18, "C16": -0.27, "C18": -0.21}, "work_function_eV": {"clean": 4.84, "with_it": 3.86}, "d_band_centre_of_the_bonded_atoms_when_clean_eV": -0.21, "largest_move_of_a_slab_atom_Å": 0.18, "wavenumbers_cm-1": "61 68 114 119 123 147 172 210 217 225 241 281 311 357 475 504 540 553 631 681 705 767 835 851 861 868 913 931 954 1004 1022 1034 1060 1081 1119 1194 1233 1235 1282 1304 1318 1343 1353 1376 1403 1441 1447 2547 2761 2838 2929 2937 2974 3002 3006 3014 3066", "poses_and_their_eV_above_it_on_the_structures_mesh": [["Mo to 4 Mo; C to 1 Mo (×3); C to 3 Mo; C to 2 Mo (×2)", 0.0], ["Mo to 3 Mo; C to 1 Mo (×3); C to 2 Mo (×2); C to 3 Mo", 0.54], ["Mo to 4 Mo", 0.66]], "structure_Å": "Mo1 0.00 0.00 1.86; C2 -5.52 1.45 4.59; H3 -6.39 1.10 5.18; H4 -4.62 0.97 5.00; H5 -5.42 2.54 4.74; C6 -5.70 1.11 3.11; H7 -6.63 1.59 2.73; H8 -5.83 0.02 2.98; C9 -4.53 1.57 2.27; C10 -4.34 3.00 2.00; H11 -5.24 3.63 2.25; C12 -3.07 3.65 2.27; H13 -3.04 4.64 2.75; C14 -1.89 2.83 2.27; H15 -0.95 3.28 2.63; C16 -1.98 1.37 2.36; H17 -1.36 0.92 3.20; C18 -3.32 0.77 2.21; H19 -3.41 -0.26 2.57; Mo(s) -0.84 -1.33 0.05; Mo(s) -1.79 1.26 0.18; Mo(s) 1.90 -1.35 0.06; Mo(s) 0.97 1.24 0.05; Mo(s) -4.49 1.26 0.10; Mo(s) -5.48 3.87 0.01; Mo(s) -2.68 3.81 0.10"}, "notes_on_the_results": {"doubts": ["It has a ring that lies on the slab, and holds its Mo by only one carbon, so it's well on the way to splitting."]}, "run_times": ["a search for a fragment's poses with the learned potential PET-MAD (83 atoms): 243 s on 16 vCPUs (AMD EPYC).", "relaxations with a learned potential, and not DFT (83 atoms): 16 s on one shared H100.", "rev-vdW-DF2 relaxation of a slab, 4 runs (64 to 83 atoms): 29 to 258 s each on 16 vCPUs (AMD EPYC).", "rev-vdW-DF2 single point on a slab, with a search for lower electronic states, 3 runs (64 to 83 atoms): 20 to 348 s each on 16 vCPUs (AMD EPYC).", "r²SCAN+rVV10 single point on a slab, with a search for lower electronic states, 2 runs (64 to 83 atoms): 166 to 173 s each on 16 vCPUs (AMD EPYC).", "optB88-vdW single point on a slab, with a search for lower electronic states, 2 runs (64 to 83 atoms): 41 to 54 s each on 16 vCPUs (AMD EPYC).", "RPBE single point on a slab, with a search for lower electronic states, 2 runs (64 to 83 atoms): 38 to 45 s each on 16 vCPUs (AMD EPYC).", "rev-vdW-DF2 force constants of an adsorbate by finite differences in the DFT code, 4 runs (83 atoms): 399 to 562 s each on 16 vCPUs (AMD EPYC)."]}